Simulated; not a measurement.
{"formula": "CuP10", "space_group": "P-1", "property": "self-trapping of a carrier as a small polaron", "of": {"carrier": "electron"}, "method": {"name": "r²SCAN+rVV10 supercell at one k-point, searched from several distortions in PBEsol, with the carrier's self-interaction avoided by taking its energy from an orbital of the distorted, neutral cell and its forces from a run with a twentieth of it", "program": "VASP 6.6.1, with our DFT code for the permittivities", "known_error": "In 34 cases in oxides and halides, of which only three were free holes, it agreed with measurement on whether a carrier traps itself."}, "notes": ["A starting distortion around a single atom was calculated for Cu, and for no other element.", "Only a few of the crystal's bonds and sites were distorted, so a trap elsewhere isn't ruled out.", "The remaining notes are on the crystal's structure and ground state.", "The gap in r²SCAN+rVV10 is typically 20 to 30% too narrow, by our tests."], "values": {"trapping_energy_eV": 0.0}, "structure": {"cell": {"a": 7.114, "b": 11.495, "c": 11.83, "alpha": 68.08, "beta": 83.5, "gamma": 84.02}, "sites": [["Cu", "2i", 0.2294, 0.1176, 0.468], ["Cu", "2i", 0.2262, 0.823, 0.7524], ["P", "2i", 0.0542, 0.3203, 0.9201], ["P", "2i", 0.0547, 0.5482, 0.6916], ["P", "2i", 0.0619, 0.8305, 0.462], ["P", "2i", 0.0672, 0.1018, 0.2005], ["P", "2i", 0.1626, 0.8968, 0.2638], ["P", "2i", 0.1672, 0.6307, 0.5004], ["P", "2i", 0.1725, 0.1276, 0.0086], ["P", "2i", 0.1848, 0.355, 0.7338], ["P", "2i", 0.2258, 0.4393, 0.9776], ["P", "2i", 0.2491, 0.2044, 0.259], ["P", "2i", 0.2504, 0.9054, 0.5453], ["P", "2i", 0.239, 0.6117, 0.795], ["P", "2i", 0.4796, 0.4271, 0.2918], ["P", "2i", 0.4892, 0.6497, 0.0567], ["P", "2i", 0.4766, 0.9063, 0.2677], ["P", "2i", 0.4881, 0.1594, 0.5327], ["P", "2i", 0.4794, 0.6381, 0.5127], ["P", "2i", 0.4849, 0.1471, 0.0131], ["P", "2i", 0.4925, 0.8862, 0.7923], ["P", "2i", 0.5002, 0.6278, 0.2487]], "relaxed_in": "r²SCAN+rVV10", "starting_structure": "a calculated one from the Materials Project"}, "ground_state": {"method": "r²SCAN+rVV10", "program": "our DFT code", "energy_above_hull_meV_per_atom": 0, "magnetic_order": "none"}, "notes_on_the_results": {"notes": ["The supercell has 88 atoms, and its images lie 12.9 Å apart. In that cell, at one mean-value k-point, away from Γ, VASP relaxed two starting distortions with PBEsol, in which none bound the electron, and then the likeliest of them with r²SCAN+rVV10. In r²SCAN+rVV10, at that k-point, the undistorted cell's lowest empty orbital is 87% on P and 13% on Cu, counting only what lies within spheres about the atoms, which would miss much of it if it is s-like.", "No self-trapped electron was found. From the likeliest starting structure it spread too far to count as localised in both functionals, even when the forces that it exerts on the atoms were artificially increased. So the trapping energy is given as 0. A large polaron, wider than the cell, isn't ruled out."]}, "run_times": {"this_property": ["Our DFT code, r²SCAN single point, 2 runs (44 atoms): 15 s (12 k-points) and 27 s (54 k-points) on 16 vCPUs (AMD EPYC).", "Our DFT code, r²SCAN single point with band energies, 3 runs (44 atoms, 12 k-points): from 28 s (bands at 45 k-points) to 51 s (bands at 84 k-points) on 16 vCPUs (AMD EPYC), summing to 1.9 min.", "Our DFT code, r²SCAN DFPT Γ-point phonons, permittivity and Born charges with their ground state (44 atoms, 36 k-points, further k-points of its own for the field's response): 10 min on 16 vCPUs (AMD EPYC).", "pydefect, finite-size charge corrections: 2 s on 4 vCPUs (AMD EPYC)."]}}